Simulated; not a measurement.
{"formula": "NaYbS2", "space_group": "R-3m", "property": "surface energy and work function", "of": {"face": "(1 0 -1 1)", "termination": "half a plane of Na, with S at 0.81 Å beneath it as cut"}, "method": {"name": "r²SCAN on a slab", "program": "dft", "known_error": "In our r²SCAN tests on four faces of Fe and Ni, work functions were 0.25 to 1.0 eV too low, and Fe's mean surface energy matched measurement; other magnets' are untested."}, "notes": ["The slab was started in the crystal's magnetic order, and no other was tried at the face.", "Its f electrons can settle in other orbitals than the crystal's, which isn't checked directly. In our tests that moved a metal's surface energy by about 0.1 J/m², and made an oxide's far too high.", "The surface stress is rough: in our test on one face of a metal, it went from 0.8 to 1.9 N/m with the mesh and the thickness.", "The moments are sizes, for each element's outermost atoms, however deep those lie. Each is within a sphere whose radius is about 0.4 of its atom's shortest bond, so a change in that bond at the face changes the value by that alone.", "The cut leaves half of one plane on each side, and a face that ends in a whole plane can have very different values.", "The cut breaks 11.5 Na–S (2.90 Å) and 7.7 Yb–S (2.71 Å) bonds per nm², for the two new faces together.", "The slab is bare and stoichiometric. A learned potential (PET-OMat) chose its cut and starting positions, from which r²SCAN relaxed it. A reconstruction may have been missed, and no other thickness was tried.", "The values leave out spin–orbit coupling.", "The remaining notes are on the crystal's structure and ground state.", "r²SCAN binds trivalent Yb too weakly, by about 0.6 eV for each Yb atom beyond its usual error, and divalent YbCl₂ by 0.4, in our tests against measurement. It also puts Yb's filled 4f levels too high, which narrows the gap of a compound of divalent Yb or closes it.", "r²SCAN can give a metal moments that are too large, or that the real one lacks, and can choose the wrong order."], "caution": "The crystal's structure or ground state is in some doubt; see the notes after the results.", "structure": {"cell": {"a": 3.95, "c": 19.53}, "sites": [["Na", "3a", 0, 0, 0], ["Yb", "3b", 0, 0, 0.5], ["S", "6c", 0, 0, 0.2415]], "relaxed_in": "r²SCAN", "starting_structure": "a measured one from the Crystallography Open Database", "slab": {"atoms": 64, "thickness_A": 13.5, "surface_cell": {"a": 7.9, "b": 13.22, "gamma": 90.0}}}, "values": {"surface_energy_J_per_m2": 0.76, "work_function_eV": 4.93, "tensile_surface_stress_averaged_over_directions_N_per_m": 0.2, "outer_atoms_move_out_from_slab_middle_A": {"Na": -0.24}, "moment_within_spheres_of_topmost_atoms_μB": {"Yb": 0.73}, "their_moment_within_spheres_in_the_crystal_μB": {"Yb": 0.76}}, "ground_state": {"method": "r²SCAN", "program": "dft", "energy_above_hull_meV_per_atom": 0, "magnetic_order": "antiferromagnetic"}, "notes_on_the_results": {"notes": ["Another cut of this face gives 0.76 J/m².", "The remaining notes are on the crystal's structure and ground state.", "Learned potentials relaxed some other structures of this formula and put them higher, and DFT didn't calculate them, so one may still be lower.", "With an open 4f shell on Yb, the crystal may really have a gap: in our tests r²SCAN left none in NaYbS₂, to which HSE06 gave 2.2 eV."]}, "run_times": {"this_property": ["The learned potential PET-OMat, first guess at the structure, which DFT may not use (16 atoms): 7 s on 4 vCPUs (AMD EPYC).", "The learned potential PET-OMat, screening and relaxations of candidate slabs, 4 runs: from 26 s (at most 96 atoms, 1 face) to 2.2 min (at most 96 atoms, 12 faces) on 16 vCPUs, summing to 4.8 min.", "r²SCAN relaxation in a fixed cell, 4 runs (spin-polarised, cell with vacuum): from 68 s (32 atoms, 25 k-points, 4 steps) to 7.6 min (64 atoms, 15 k-points, 5 steps) on 16 vCPUs (Intel Xeon), summing to 15 min.", "r²SCAN single point, 7 runs (spin-polarised): from 41 s (16 atoms, 700 k-points) to 13 min (64 atoms, 35 k-points, cell with vacuum) on 16 vCPUs, summing to 31 min.", "Together these used 13 vCPU-hours.", "These runs were for 4 cuts of its faces together."]}}